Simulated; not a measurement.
{"step": "Mo((CH3)3CN)(NH)* → Mo((CH3)3CNH)N*", "face": "β-Mo₂N(001)", "about": "Part of a network of reactions for the thermal atomic layer deposition of Mo2N on itself. The slab was cut from the crystal at rev-vdW-DF2's lattice (a = 4.244, c = 7.987 Å), and is 10.3 Å thick, with its lowest 67% of atoms held and Mo and N outermost. In rev-vdW-DF2 it had the lowest surface energy of 12 endings with the film's own formula, of 8 low-index faces that aren't polar, each in its smallest cell. In rev-vdW-DF2's tests of this slab with Cl, CO and an adatom, a finer k-mesh than the energies' moved an energy of adsorption by up to 0.03 eV (1.3%), a wider cell (where the site was the same) by 0.01 eV (0.4%), and more held layers by 0.01 eV (0.6%), where the percentages are of those energies' mean size. In rev-vdW-DF2 3.5% of the bulk crystal's phonon modes are imaginary, down to 125i cm⁻¹, so it may distort, though this slab didn't. By that functional's static energies this ending would take up more N wherever the film is stable, so a lone fragment here binds to a face that would probably be partly covered. Vibrations are taken on a rigid slab, so by the reduced mass the stretch of a bond to one of its N, other than H's, can be a quarter or more too low. The film is taken to be this form of the crystal, though it may grow in another, or be amorphous.", "method": "Plane-wave PAW DFT in our DFT code. rev-vdW-DF2 made the structures and vibrations, from starts that learned potentials proposed, and r²SCAN+rVV10, optB88-vdW and RPBE are single points on those structures. optB88-vdW is close kin to rev-vdW-DF2, so their agreement shows little, and RPBE has no dispersion, so it binds large fragments too weakly. A star marks what is adsorbed. Each fragment is alone in its cell on a clean face, where a film that grows is crowded and rough. Energies are electronic, with no zero-point energy unless they say so. The slab is Mo72N36, with its lowest 72 atoms held, in a cell of 1.08 nm² by 30 Å, with a dipole correction. Its k-mesh is 2×2 shifted for structures and 3×3 shifted for energies, which are extrapolated from a Gaussian smearing of 0.2 eV. Each energy had a search for lower electronic states. rev-vdW-DF2's also tested for a magnet, and the other methods have spin only where it found one. Wavenumbers are with the slab held still, so by the reduced mass the stretch of a bond to one of its atoms is too low, by up to about half where that atom is much the lighter. Reactants and products are each at their lowest found, and apart, from runs that aren't among those timed here. Atoms count as bonded within 1.22 times the sum of their covalent radii plus 0.1 Å, and hollows of different stacking aren't told apart.", "search": "The learned potential PET-MAD began 18 scans and 40 guesses with the bonds half made, and refined the lowest, which it also tried at 24 other places. Another learned potential climbed from 32 copies of the lowest tops. DFT tried 4 of the lowest paths, and a lower one may exist. Moves between sites and conformers are taken to be faster than the step. One calculator jumped between all these structures, which is the likely cause of any warning on its trajectory's energy.", "known_errors": ["Against 15 barriers of small molecules on Ru, Rh, Ir and NiAl, derived from measurements (three are those of functionals that match molecular beams, one of them RPBE), the mean absolute error was 0.41 eV (46% of the mean size) in rev-vdW-DF2, 0.50 (55%) in r²SCAN+rVV10, 0.35 (39%) in optB88-vdW and 0.16 (18%) in RPBE. On average rev-vdW-DF2 put the 7 from the gas 0.56 eV (77%) too low, the 5 splittings on the surface 0.29 eV (31%) too low and the 3 recombinations 0.28 eV (22%) too high. In rev-vdW-DF2, 29 differences between them of over 0.2 eV (0.87 on average) were 58% off, and 86% had the right sign. So rev-vdW-DF2 missed our pass mark (0.2 eV and 25%, with differences under 50% off and 85% right in sign). RPBE met it. Trends between faces are barely tested. No measured case had a halogen, a precursor or a large ligand, or was on Mo or a silicide.", "In all 26 whole reactions that were checked against tabulated enthalpies (of metal halides, carbonyls and RuO₄), all four methods put the way from the gaseous precursor to the film too far uphill, by a mean 1.6 to 1.9 eV a molecule (47% to 57% of the mean size). Their spread doesn't show this error, and how it's shared among the steps is unknown.", "A random 162 steps were searched again on PET-MAD alone, about three times as hard and from another seed. In rev-vdW-DF2 its top was over 0.1 eV lower (about 14% of a typical barrier) in 24, and that much higher in 11. Only 10 of the lower ones were converged saddles that lead to the products, and those were at most 0.5 eV lower.", "As a test of the program alone, VASP made r²SCAN+rVV10 single points on the same structures for 1099 steps of smaller fragments without spin. Its barriers differed from our DFT code's by a mean 0.004 eV (0.6% of their mean size), and by at most 0.03."], "outcome": "The top is a saddle that was converged on DFT's forces, with a negative curvature along its mode. DFT relaxations from its two sides gave the structures before and after it. Those could stop at 0.05 eV/Å, so either may be a shelf and no true minimum.", "top_above_the_reactants_eV": {"rev-vdW-DF2": 2.73, "r²SCAN+rVV10": 2.83, "optB88-vdW": 2.76, "RPBE": 2.94, "range": "0.21 eV, 7% of their mean size (0.10 eV without RPBE)"}, "reaction_energy_eV": {"rev-vdW-DF2": 0.65, "r²SCAN+rVV10": 0.65, "optB88-vdW": 0.64, "RPBE": 0.57, "range": "0.08 eV, 13% of their mean size (0.01 eV without RPBE)", "signs": "agree"}, "rates": {"about": "By transition-state theory, at kT/h over the highest in free energy of the top and the two sides, with no tunnelling, diffusion or count of equivalent paths. Where two fragments meet, a constant is per site, and is to be multiplied by both coverages. The adsorbate's atoms vibrate harmonically on a rigid slab, with imaginary modes and those under 50 cm⁻¹ raised to that, which understates the entropy of what is loosely bound.", "°C": [200, 300, 400], "forward": {"rev-vdW-DF2_zero_point_change_to_the_top_eV": -0.13, "rev-vdW-DF2_prefactor_over_the_top_at_300_°C_per_s": "6.1e+12", "log10_rate_constant_per_s": {"rev-vdW-DF2": [-14.9, -10.1, -6.7], "r²SCAN+rVV10": [-16.0, -10.9, -7.4], "optB88-vdW": [-15.3, -10.4, -6.9], "RPBE": [-17.2, -11.9, -8.3], "range": [2.3, 1.8, 1.6], "range_without_RPBE": [1.1, 0.8, 0.7]}}, "backward": {"rev-vdW-DF2_zero_point_change_to_the_top_eV": -0.17, "rev-vdW-DF2_prefactor_over_the_top_at_300_°C_per_s": "6.8e+12", "log10_rate_constant_per_s": {"rev-vdW-DF2": [-7.6, -3.9, -1.4], "r²SCAN+rVV10": [-8.6, -4.8, -2.1], "optB88-vdW": [-8.0, -4.3, -1.7], "RPBE": [-10.6, -6.5, -3.6], "range": [3.0, 2.6, 2.2], "range_without_RPBE": [1.0, 0.9, 0.7]}}}, "in_rev-vdW-DF2": {"apart": {"Mo((CH3)3CN)(NH)*": "Mo to 4 Mo; N to 1 Mo (×2)", "Mo((CH3)3CNH)N*": "Mo to 4 Mo; N to 1 Mo (×2)"}, "along_the_path": {"before": {"eV_against_the_top_on_the_structures_mesh": -2.56, "parting_N16–H17_Å": 1.02, "forming_N15–H17_Å": 4.55, "bonded": "Mo to 4 Mo; N to 1 Mo (×2)"}, "top": {"eV_against_the_top_on_the_structures_mesh": 0.0, "parting_N16–H17_Å": 1.22, "forming_N15–H17_Å": 1.45, "bonded": "Mo to 3 Mo and 1 N; N to 1 Mo; N to 2 Mo"}, "after": {"eV_against_the_top_on_the_structures_mesh": -1.38, "parting_N16–H17_Å": 2.41, "forming_N15–H17_Å": 1.03, "bonded": "Mo to 3 Mo; N to 1 Mo; N to 2 Mo"}}, "at_the_top": {"bonds_to_the_slab_Å": {"Mo1–Mo(s)": [2.26, 2.63, 3.12], "Mo1–N(s)": [2.62], "N15–Mo(s)": [2.03], "N16–Mo(s)": [2.04, 2.07]}, "own_bonds_Å": {"C2–C6": 1.54, "C6–C7": 1.54, "C6–C11": 1.54, "Mo1–N15": 2.13, "C6–N15": 1.47, "Mo1–N16": 2.04, "Mo1–H17": 2.01, "N16–H17": 1.22}, "bader_charge_e": -0.92, "bader_charges_e": {"Mo1": 0.78, "C2": 0.01, "C6": 0.37, "C7": 0.02, "C11": 0.01, "N15": -1.17, "N16": -1.24}, "work_function_eV": {"clean": 4.15, "with_it": 3.62}, "d_band_centre_of_the_bonded_atoms_when_clean_eV": -0.3, "largest_move_of_a_slab_atom_Å": 0.3, "wavenumbers_cm-1": "1285i 43 55 72 106 158 207 219 225 237 250 284 306 346 372 396 471 497 516 564 609 764 882 890 923 933 979 998 1009 1158 1190 1200 1306 1331 1355 1407 1413 1417 1430 1442 1443 1463 2799 2886 2899 2954 2968 2973 2999 3002 3007", "structure_Å": "Mo1 0.00 0.00 1.57; C2 1.08 -1.53 4.23; H3 -0.01 -1.58 4.42; H4 1.36 -0.48 4.02; H5 1.60 -1.83 5.16; C6 1.46 -2.43 3.05; C7 1.08 -3.89 3.36; H8 1.36 -4.54 2.50; H9 0.00 -3.99 3.51; H10 1.61 -4.26 4.25; C11 2.98 -2.33 2.82; H12 3.26 -1.30 2.54; H13 3.55 -2.63 3.71; H14 3.27 -3.02 2.00; N15 0.73 -1.99 1.86; N16 -1.59 -1.23 1.22; H17 -0.71 -1.86 1.80; Mo(s) 0.98 0.37 -0.43; N(s) -0.67 1.98 -0.01; Mo(s) -1.99 0.24 -0.12; Mo(s) 0.79 -2.51 -0.10; Mo(s) -2.13 -2.54 -0.28"}}, "doubts": ["Some of these results are doubtful; see the notes after them."], "notes_on_the_results": {"doubts": ["Mo((CH3)3CN)(NH)* had the program's warning on its electronic state: density in vacuum."]}, "run_times": ["a search for a fragment's poses with the learned potential PET-MAD (125 atoms): 1,219 s on 16 vCPUs (AMD EPYC).", "a search for a step's saddles with the learned potential PET-MAD (125 atoms): 2,822 s on 16 vCPUs (AMD EPYC).", "rev-vdW-DF2 search for a saddle and its ends in our DFT code, with the learned potential PET-MAD choosing the steps, 2 runs (125 atoms): 1,260 to 2,126 s each on 16 vCPUs (AMD EPYC, Intel Xeon).", "rev-vdW-DF2 relaxation of a slab in our DFT code (108 atoms): 56 s on 16 vCPUs (AMD EPYC).", "rev-vdW-DF2 single point on a slab in our DFT code, with a search for lower electronic states, 3 runs (108 to 125 atoms): 44 to 812 s each on 16 vCPUs (AMD EPYC, Intel Xeon).", "r²SCAN+rVV10 single point on a slab in our DFT code, with a search for lower electronic states, 2 runs (108 to 125 atoms): 206 to 283 s each on 16 vCPUs (AMD EPYC).", "optB88-vdW single point on a slab in our DFT code, with a search for lower electronic states, 2 runs (108 to 125 atoms): 96 to 107 s each on 16 vCPUs (AMD EPYC, Intel Xeon).", "RPBE single point on a slab in our DFT code, with a search for lower electronic states, 2 runs (108 to 125 atoms): 61 to 103 s each on 16 vCPUs (AMD EPYC, Intel Xeon).", "searches for saddles and their ends with a learned potential, and not DFT (125 atoms): 21 s on one shared H100.", "rev-vdW-DF2 force constants of an adsorbate by finite differences in our DFT code, 3 runs (125 atoms): 718 to 1,055 s each on 16 vCPUs (AMD EPYC)."]}